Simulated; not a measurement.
{"formula": "Li3TaO4", "space_group": "C2/c", "property": "point defect", "of": {"defect": "W on Ta's site"}, "method": {"name": "DD-RSH-CAM supercell at one k-point, with the atoms held where r²SCAN left them after a search in PBEsol, and corrected for its size", "program": "VASP 6.6.1, with our DFT code for the band gap and the permittivities, and pydefect 0.10.1 for the correction", "known_error": "Seventeen donors' levels were 0.19 eV from measured ones on average, but the six deeper than 0.1 eV were 0.4 off and the worst 1.7."}, "notes": ["Charges from +1 to −3 were calculated, in a supercell of 128 atoms whose images lie 9.3 Å apart. There, at one mean-value k-point, away from Γ, VASP relaxed 17 defect structures with PBEsol, and then, with r²SCAN, the best at each charge that the defect held. A relaxation stops, often at its first step in the second functional, once it is predicted to gain under 4 meV more in the first or 8 meV in the second, and that gain is counted. One that runs out of steps may have up to 50 meV left. The size correction (after Kumagai and Oba) uses a static permittivity of 14 to 21 by axis.", "Where W has a partly filled d or f shell, its levels are less sure, since its structures and spins are r²SCAN's, and a hybrid too can misplace such a shell.", "Only the nearest neighbours are listed, so longer bonds may be left out.", "The remaining notes are on the crystal's structure and ground state.", "In a wide-gap oxide of Ti, V, Nb, Ta, Mo or W, the gap in r²SCAN is typically 0 to 15% below the measured edge of absorption, by our tests."], "caution": "Some of these results are doubtful; see the notes after them.", "values": {"host_band_gap_eV": 7.95, "stable_charges": [1, 0, -1, -2, -3], "transition_levels": [{"charges": "+1/0", "above_valence_band_eV": 4.96, "below_conduction_band_eV": 2.99}, {"charges": "0/-1", "above_valence_band_eV": 6.06, "below_conduction_band_eV": 1.89}, {"charges": "-1/-2", "above_valence_band_eV": 6.07, "below_conduction_band_eV": 1.87}, {"charges": "-2/-3", "above_valence_band_eV": 6.74, "below_conduction_band_eV": 1.21}]}, "structure": {"cell": {"a": 8.478, "b": 8.494, "c": 9.28, "beta": 117.06}, "sites": [["Li", "8f", 0.0413, 0.1023, 0.1251], ["Li", "8f", 0.1809, 0.3767, 0.3637], ["Li", "8f", 0.1869, 0.1186, 0.8862], ["Ta", "8f", 0.0796, 0.3583, 0.6248], ["O", "8f", 0.0578, 0.3904, 0.1126], ["O", "8f", 0.0606, 0.1372, 0.6179], ["O", "8f", 0.1657, 0.3762, 0.8625], ["O", "8f", 0.1956, 0.1249, 0.3678]], "relaxed_in": "r²SCAN", "starting_structure": "a measured one from the Crystallography Open Database"}, "ground_state": {"method": "r²SCAN", "program": "our DFT code", "energy_above_hull_meV_per_atom": 0, "magnetic_order": "none"}, "notes_on_the_results": {"notes": ["VASP then ran DD-RSH-CAM on five of the defect's structures and on the perfect cell, with the atoms held. Those are the states that were stable in r²SCAN or might become so, and the hybrid hasn't tested any other charge. The valence-band top is the perfect cell's highest level, moved by r²SCAN's step from its k-point to the true top, and the gap of 7.9 eV is DD-RSH-CAM's by our DFT code. These values leave out spin–orbit coupling, which narrows the ground state's gap by 0.05 eV. DD-RSH-CAM's share of exact exchange falls from 100% at short range to 28% at long range, which is the inverse of the crystal's electronic permittivity, and is half way between at 0.3 Å. Where a band edge is made of d levels whose shell isn't full, DD-RSH-CAM's gap can be far too wide: by 1 to 3 eV in the monoxides from MnO to NiO (Liu et al., 2020, J. Phys.: Condens. Matter 32, 015502). In our tests it is 0.7 eV too wide in TiO₂, whose shell is empty, and in LiCoO₂, whose cobalt has no moment, it is 6.5 eV where HSE06 gives 4.2.", "As the Fermi level rises through the gap, the defect's charge goes from +1 to 0, then −1, then −2, then −3. (+1/0) lies 4.96 eV above the valence-band top and 2.99 eV below the conduction-band bottom. (0/−1) lies 6.06 eV above the valence-band top and 1.89 eV below the conduction-band bottom. (−1/−2) lies 6.07 eV above the valence-band top and 1.87 eV below the conduction-band bottom. (−2/−3) lies 6.74 eV above the valence-band top and 1.21 eV below the conduction-band bottom.", "Counting from the valence-band top, the study from r²SCAN's energies, in HSE06's gap of 6.2 eV, has (+1/0) at 4.35 eV; (0/−1) at 4.82 eV; (−1/−2) at 5.18 eV; (−2/−3) at 5.53 eV. That puts (+1/0) 1.86 eV, (0/−1) 1.39 eV, (−1/−2) 1.03 eV and (−2/−3) 0.68 eV below HSE06's conduction-band bottom.", "At a charge of +1, it has 6 O at 1.82 to 2.08 Å, where Ta had 6 O at 1.88 to 2.14 Å. At a charge of 0, with one unpaired electron and 80% of the atoms' spin on one W, it has 6 O at 1.83 to 2.12 Å, where Ta had 6 O at 1.88 to 2.14 Å. At a charge of −1, it has 6 O at 1.83 to 2.10 Å, where Ta had 6 O at 1.88 to 2.14 Å. At a charge of −2, with one unpaired electron and 79% of the atoms' spin on one W, it has 6 O at 1.92 to 2.14 Å, where Ta had 6 O at 1.88 to 2.14 Å, and lies 0.3 Å off the site. At a charge of −3, it has 6 O at 2.02 to 2.16 Å, where Ta had 6 O at 1.88 to 2.14 Å, and lies 0.3 Å off the site.", "At a charge of +1, DD-RSH-CAM leaves a force of 0.7 eV/Å, net of any in the perfect cell, on an atom, so that state might gain up to some tenths of an eV by relaxing.", "The charge −1 is stable by only 0.01 eV, which is within this method's error, so it may not be stable at all. In the study in r²SCAN, the last electron at a charge of −2 and −3 is bound hardly more deeply, if at all, than one that traps itself in the perfect crystal, which gains 1.01 eV with its self-interaction avoided. So it may belong or pass to the host, and those charges may not be stable."]}, "run_times": {"this_property": ["Our DFT code, r²SCAN DFPT permittivity and Born charges with their ground state (32 atoms, 32 k-points, further k-points of its own for the field's response): 11 s on 16 vCPUs (AMD EPYC).", "Our DFT code, RPA@r²SCAN dielectric matrix at one q-point with its ground state (32 atoms, 2 k-points, 1,241 empty bands, 150 eV screening cutoff): 23 s on 16 vCPUs (AMD EPYC).", "Our DFT code, DD-RSH-CAM single point (32 atoms, 18 k-points): 42 s on 16 vCPUs (AMD EPYC).", "Our DFT code, DD-RSH-CAM's screened stand-in single point with band energies (32 atoms, 18 k-points, bands at 3 k-points): 95 s on 16 vCPUs (AMD EPYC).", "Our DFT code, r²SCAN single point (32 atoms, 32 k-points): 11 s on 4 vCPUs (AMD EPYC).", "Our DFT code, HSE06 single point with band energies (32 atoms, 18 k-points, bands at 3 k-points): 64 s on 16 vCPUs (AMD EPYC).", "Our DFT code, r²SCAN single point with band energies (32 atoms, 72 k-points, bands at 4 k-points): 7 s on 16 vCPUs (AMD EPYC).", "Our DFT code, r²SCAN DFPT Γ-point phonons, permittivity and Born charges with their ground state (32 atoms, 32 k-points, further k-points of its own for the field's response): 52 s on 16 vCPUs (AMD EPYC).", "pydefect, finite-size charge corrections, 22 runs: 2 to 6 s each on 4 vCPUs, summing to 72 s.", "Its runs, timed or not, include those on the perfect crystal, and the semilocal search for the defect's structures."]}}